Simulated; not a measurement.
{"formula": "TiO2", "space_group": "P4_2/mnm", "property": "a dopant's or impurity's charge states, levels and formation energy", "of": {"defect": "interstitial Li"}, "series": ["Guests between the atoms in TiO2 (P4_2/mnm)", "Li between the atoms in different crystals"], "results": {"r²SCAN": {"method": {"name": "r²SCAN supercell at one k-point, searched from several starting structures in PBEsol, corrected for its size, and set against HSE06's band edges, with the energies of the states that are stable or nearly so from a larger supercell of 192 atoms", "program": "VASP 6.6.1 for the supercells and the alignment of the band edges, and our DFT code for the host's permittivities, gap in HSE06 and competing phases, with our own scripts for the search, the relaxations and the size correction", "known_error": "As it's run here, against 10 measured levels of interstitials (all in Si or Ge), this method was 0.08 eV off on average, or 7% of the gap (18% at worst), where guessing mid-gap is 27% off. Any that it didn't find in the gap (2) count as at its edge. That passed our mark. The tests of the method as it's run here weren't blind: the calculation, and our rules for which values count, were refined after results on those cases had been seen, though nothing was fitted to them. Formation energies were checked only for 8 interstitial 3d metals in Si, and were 0.43 eV (16%) from measured ones on average, and mostly too low.", "formation_energies": "They are VASP's, all lowered by 0.08 eV, which is our DFT code's difference from it on single points at a charge of +1, each with its own elements. That is because VASP's PAW files here are lighter."}, "values": {"host_band_gap_in_HSE06_eV": 3.38, "stable_charges": [1, 0], "further_charges_may_be_stable": true, "transition_levels": [{"charges": "+1/0", "rests_on": "the carrier's orbital in the distorted cell without it, which avoids self-interaction", "above_valence_band_eV": 3.27, "below_conduction_band_eV": 0.1, "kind": "electron localised at the defect"}], "formation_energy_with_fermi_level_at_valence_band_top_eV": {"+1": -2.46, "0": 0.82}, "formation_energy_with_fermi_level_in_mid_gap_eV": -0.77, "growth_for_these_energies": {"favours_the_defect": "most", "chemical_potentials_from_elements_at_0_K_eV": {"Li": -1.84}, "in_equilibrium_with": ["solid Li₇Ti₁₁O₂₄ from the Materials Project", "solid Ti₉O₁₇ from the Materials Project"]}, "unpaired_electrons": {"+1": 0, "0": 1}}, "bader_charges": {"method": "Bader's partition of r²SCAN's density in our DFT code, on VASP's structures and spins, in units of e. They are usually much smaller than formal charges.", "by_the_cell's_charge": {"+1": {"guest": 0.88, "nearest_neighbours": [{"element": "O", "count": 6, "mean_charge": -1.24, "in_the_perfect_crystal": -1.19}]}}}, "second_code": {"method": "Our DFT code repeated the stable states in r²SCAN as single points on VASP's structures and spins, with its own PAW files and its own energies of the elements. It then searched each for a lower electronic state, with the spin free and the atoms held. The structures, the band edges, any change in a larger supercell and any hydrogen-like estimate are taken from the first calculation, so those aren't checked. For a localised carrier only the closed shell at its structure was repeated, since its energy is taken from that.", "levels_above_valence_band": {"(+1/0)": {"VASP_eV": 3.27, "dft_eV": 3.29, "difference_as_percent_of_the_gap": 0.4}}, "formation_energy_from_the_elements_in_mid_gap": {"VASP_eV": -2.52, "dft_eV": -2.61, "difference_as_percent": -3.3}, "search_by_charge": {"+1": "It found no state more than 0.05 eV lower."}}}, "HSE06": {"method": {"name": "HSE06 supercell at one k-point, with the atoms relaxed from where r²SCAN left them after a search in PBEsol, and corrected for its size, with r²SCAN's changes of energy in a larger supercell of 192 atoms", "program": "Our DFT code, after the semilocal runs in VASP 6.6.1, with our own scripts for the search, the relaxations and the size correction", "known_error": "As it's run here, against 9 measured levels of interstitials (all in Si or Ge), this method was 0.13 eV off on average, or 12% of the gap (28% at worst), where guessing mid-gap is 26% off. Any that it didn't find in the gap (2) count as at its edge. That missed our pass mark, since it lacked over a fifth of the levels. It gave no value for 1 more. The tests of the method as it's run here weren't blind: the calculation, and our rules for which values count, were refined after results on those cases had been seen, though nothing was fitted to them."}, "values": {"host_band_gap_eV": 3.42, "stable_charges": [1, 0], "further_charges_may_be_stable": true, "transition_levels": [{"charges": "+1/0", "above_valence_band_eV": 3.22, "below_conduction_band_eV": 0.2}], "capture_of_a_carrier": {"charge_before": 0, "captures": "hole", "zero_phonon_line_eV": 3.22, "relaxation_energy_eV": 0.91, "mean_phonon_energy_meV": 81, "huang_rhys_factor": 11.2, "classical_barrier_to_nonradiative_capture_eV": 1.47, "emission_peak_if_radiative_eV": 2.31, "emission_width_at_300_K_eV": 0.67}}}, "DD-RSH-CAM": {"method": {"name": "DD-RSH-CAM supercell at one k-point, with the atoms relaxed from where r²SCAN left them after a search in PBEsol, and corrected for its size, with r²SCAN's changes of energy in a larger supercell of 192 atoms", "program": "Our DFT code, after the semilocal runs in VASP 6.6.1, with our own scripts for the search, the relaxations and the size correction", "known_error": "As it's run here, against 9 measured levels of interstitials (all in Si or Ge), this method was 0.23 eV off on average, or 20% of the gap (54% at worst), and mostly too high, where guessing mid-gap is 26% off. Any that it didn't find in the gap (2) count as at its edge. That missed our pass mark, since it lacked over a fifth of the levels. It gave no value for 1 more. The tests of the method as it's run here weren't blind: the calculation, and our rules for which values count, were refined after results on those cases had been seen, though nothing was fitted to them."}, "values": {"host_band_gap_eV": 4.12, "stable_charges": [1, 0], "further_charges_may_be_stable": true, "transition_levels": [{"charges": "+1/0", "above_valence_band_eV": 3.44, "below_conduction_band_eV": 0.67}], "capture_of_a_carrier": {"charge_before": 0, "captures": "hole", "zero_phonon_line_eV": 3.44, "relaxation_energy_eV": 1.08, "mean_phonon_energy_meV": 82, "huang_rhys_factor": 13.1, "classical_barrier_to_nonradiative_capture_eV": 1.3, "emission_peak_if_radiative_eV": 2.37, "emission_width_at_300_K_eV": 0.73}}}}, "agreement": "The functionals r²SCAN, HSE06 and DD-RSH-CAM agree that this defect can turn positive (a donor level), and that it is stable at a charge of +1 and 0. A level counts here however deep it is, and needn't dope the crystal. Further charges may be stable in each. The one level that can be compared is (+1/0): r²SCAN, HSE06 and DD-RSH-CAM put it 97%, 94% and 83% of the way up their gaps, and differ by 14% of the gap. These results aren't independent: the hybrids start from r²SCAN's structures and spins, or from each other's, and try no other charge, and r²SCAN takes HSE06's band edges.", "formation_energy_from_the_elements_in_mid_gap": {"about": "The guest comes from its element at 0 K, and any atom that it replaces returns to its own, so no compound limits their chemical potentials. The Fermi level is in the middle of HSE06's gap, and each method has its own lowest charge there. The elements have r²SCAN's structures and magnetic orders in each method, but for weak moments and moves worth under 0.05 eV, and any change that r²SCAN found in a larger supercell is added in each. Unless it's noted otherwise, the r²SCAN and rev-vdW-DF2 values are VASP's, shifted by our DFT code's difference from it on single points in r²SCAN. The HSE06 value comes from the same code and supercells as its levels, with no dispersion forces. The rev-vdW-DF2 value comes from single points in VASP on r²SCAN's structures and spins, at each charge within 0.5 eV of the lowest in r²SCAN. HSE06's and rev-vdW-DF2's formation energies haven't been checked against measurements.", "r²SCAN": {"program": "VASP, shifted towards our DFT code", "charge": 1, "energy_eV": -2.61}, "HSE06": {"program": "our DFT code", "charge": 1, "energy_eV": -2.7, "by_charge_with_fermi_level_at_valence_band_top_eV": {"+1": -4.41, "0": -1.2}}, "rev-vdW-DF2": {"program": "VASP, shifted towards our DFT code", "charge": 1, "energy_eV": -2.48}, "agreement": {"on_the_sign": "they agree", "spread_eV": 0.22, "spread_as_percent_of_the_mean_size": 8}}, "explaining_quantities": {"about": "These are for the first supercell, and the charges that came out stable, except those whose energy is only an estimate. Each functional relaxes from the last one's structure, and stops once it's predicted to gain under 8 meV more (16 in r²SCAN, after its first step), so distances may be a few hundredths of an Å off its own minimum, or still the last one's. One k-point can split bonds that should be equal, by as much as 6% for a soft centre in a narrow gap, and so a splitting of that size doesn't show a real distortion. A guest's move off its site may be false too. Orbitals are Kohn–Sham ones at the supercell's one k-point, which misses the band edges, and count from that functional's own valence-band top with no correction for the cell's charge, so they aren't transition levels. The nearest atoms needn't all be bonded.", "host_band_edges_on_r²SCAN's_structure_with_the_mean_potentials_aligned": {"r²SCAN": {"valence_band_top_eV": 0.0, "conduction_band_bottom_eV": 2.19}, "HSE06": {"valence_band_top_eV": -0.63, "conduction_band_bottom_eV": 2.75}}, "r²SCAN": {"moments_and_shares": "within VASP's atomic spheres", "by_charge": {"+1": {"no_atom_moved_in_this_functional": true, "nearest_atoms_Å": {"O": [1.8, 1.8, 2.09, 2.1, 2.11, 2.12]}, "largest_move_of_a_host_atom_Å": 0.26, "the_cell's_moment_μB": 0, "highest_filled_orbital": {"eV": -0.18, "percent_on_the_guest": 0}, "lowest_empty_orbital": {"eV": 2.42, "percent_on_the_guest": 0}}, "0": {"nearest_atoms_Å": {"O": [1.79, 1.79, 2.08, 2.11, 2.11, 2.13]}, "largest_move_of_a_host_atom_Å": 0.24, "percent_of_the_trapped_carrier_on_the_guest": 0}}}, "HSE06": {"moments_and_shares": "Hirshfeld's and Voronoi's, in our DFT code", "by_charge": {"+1": {"nearest_atoms_Å": {"O": [1.78, 1.78, 2.1, 2.12, 2.13, 2.13]}, "largest_move_of_a_host_atom_Å": 0.25, "the_cell's_moment_μB": 0, "highest_filled_orbital": {"eV": -0.18, "percent_on_the_guest": 0}, "lowest_empty_orbital": {"eV": 3.63, "percent_on_the_guest": 0}}, "0": {"nearest_atoms_Å": {"O": [1.78, 1.78, 2.09, 2.12, 2.14, 2.14]}, "largest_move_of_a_host_atom_Å": 0.25, "the_cell's_moment_μB": 1, "moment_on_the_guest_μB": 0.0, "highest_filled_orbital": {"eV": 2.32, "percent_on_the_guest": 0}, "lowest_empty_orbital": {"eV": 3.64, "percent_on_the_guest": 0}}}}, "DD-RSH-CAM": {"moments_and_shares": "Hirshfeld's and Voronoi's, in our DFT code", "by_charge": {"+1": {"nearest_atoms_Å": {"O": [1.77, 1.77, 2.11, 2.13, 2.14, 2.14]}, "largest_move_of_a_host_atom_Å": 0.25, "the_cell's_moment_μB": 0, "highest_filled_orbital": {"eV": -0.19, "percent_on_the_guest": 0}, "lowest_empty_orbital": {"eV": 4.32, "percent_on_the_guest": 0}}, "0": {"nearest_atoms_Å": {"O": [1.76, 1.77, 2.1, 2.13, 2.15, 2.15]}, "largest_move_of_a_host_atom_Å": 0.24, "the_cell's_moment_μB": 1, "moment_on_the_guest_μB": 0.0, "highest_filled_orbital": {"eV": 1.92, "percent_on_the_guest": 0}, "lowest_empty_orbital": {"eV": 4.34, "percent_on_the_guest": 0}}}}}, "structure": {"host": {"relaxed_in": "r²SCAN", "relaxed_by": "our DFT code", "cell": {"a": 4.596, "c": 2.953}, "sites": [["Ti", "2a", 0, 0, 0], ["O", "4f", 0.3046, 0.3046, 0]], "starting_structure": "a measured one from the Crystallography Open Database"}, "defect_in_r²SCAN": {"supercell_vectors_Å": [[9.193, 0.0, -2.953], [0.0, 4.596, -8.859], [4.596, 9.193, 0.0]], "the_16_nearest_atoms_from_the_guest_by_charge_Å": {"+1": [["O", 1.0, -1.5, -0.01], ["O", -0.97, 1.52, -0.01], ["O", -1.32, -0.81, 1.39], ["O", -1.33, -0.82, -1.41], ["O", 1.34, 0.84, 1.39], ["O", 1.34, 0.84, -1.41], ["Ti", -2.54, 0.05, -0.01], ["Ti", 2.54, -0.03, 0.0], ["Ti", -0.01, 2.35, 1.47], ["Ti", -0.01, 2.36, -1.48], ["Ti", 0.06, -2.36, 1.47], ["Ti", 0.03, -2.36, -1.48], ["O", -0.91, -3.18, -0.01], ["O", 0.93, 3.2, -0.01], ["O", 0.91, -1.4, 2.94], ["O", -0.88, 1.42, 2.95]], "0": [["O", 1.0, -1.48, -0.02], ["O", -1.0, 1.48, -0.06], ["O", -1.32, -0.81, 1.39], ["O", 1.35, 0.84, 1.39], ["O", -1.33, -0.82, -1.42], ["O", 1.34, 0.84, -1.42], ["Ti", -2.52, 0.07, -0.02], ["Ti", 2.54, -0.03, -0.01], ["Ti", -0.02, 2.36, -1.43], ["Ti", 0.01, 2.35, 1.47], ["Ti", 0.02, -2.35, -1.49], ["Ti", 0.05, -2.36, 1.48], ["O", -0.89, -3.17, -0.01], ["O", 0.92, -1.39, 2.93], ["O", 0.96, 3.23, -0.06], ["O", 0.91, -1.4, -2.97]]}}}, "notes": {"on all the methods": ["Charges from +1 to −1 were calculated, in a supercell of 78 atoms whose images lie 9.7 Å apart. There, at one mean-value k-point, away from Γ, VASP relaxed twelve defect structures with PBEsol, and then, with r²SCAN, the best at each charge that the defect held. A relaxation stops, often at its first step in the second functional, once it is predicted to gain under 4 meV more in the first or 8 meV in the second (16 after its first step), and that gain is counted. One that runs out of steps may have up to 50 meV left. The size correction (after Kumagai and Oba) uses a static permittivity of over 200. Of the structures in PBEsol, 4 began from random places, at a charge of +1. Where PBEsol left other forms near the best there, the lowest few were relaxed in r²SCAN too. That stage found no clearly lower state that is counted. Since the first supercell's size can decide between close structures, one more of them, at a charge of +1, was relaxed in r²SCAN in a larger one too. No clearly lower state came of that.", "Only its likeliest places and some random ones were calculated, so a lower one may have been missed.", "A guest that takes a host atom's site, and leaves that atom between the others, can count as this defect too, but the search often misses such forms. The values aren't compared with those of the two as separate defects, which may cost less.", "Only the nearest neighbours are listed, so longer bonds may be left out.", "Every value leaves out spin–orbit coupling, which in r²SCAN hardly changes the host's gap.", "The host was relaxed with its symmetry kept. On a coarser k-mesh that both codes took, VASP's gap with the supercell's PAW files differs from our DFT code's in HSE06 by −0.077 eV (−2.3%), and in DD-RSH-CAM by −0.083 eV (−2.1%). The conduction-band bottom is set by our DFT code's gap, so depths below it from VASP's cells would change by as much against VASP's own.", "DD-RSH-CAM's share of exact exchange comes from the electronic permittivity in r²SCAN, and wasn't made self-consistent. Fitted to the screening in the random-phase approximation on r²SCAN's bands, its inverse range is 1.44 Å⁻¹.", "The search can still miss a lower structure. In 91 settled defects of a random sample, twelve further random starting structures at each charge that they held lowered the least energy at some Fermi level by over 0.1 eV in 11, in r²SCAN's first supercell. The median of those falls was 0.4 eV (17% of the gap), and the largest 1.9 eV. Counting unstable charges too, 27 of 424 states fell by over 0.1 eV. This record's values include no such further random structures.", "To scale any error here, 0.1 eV is 3% of this crystal's gap in HSE06. The tests and other runs of ours that the methods' notes cite mostly used earlier builds of the programs."], "on r²SCAN": ["Aligned by the mean electrostatic potential, HSE06's valence-band top lies 0.63 eV below r²SCAN's, and its conduction-band bottom 0.56 eV above r²SCAN's, whose gap is 2.19 eV with the supercell's settings. Unless it is said below, a deep level stays put while those edges move, so its depth changes by that edge's shift.", "With r²SCAN, VASP also relaxed the states that are stable or nearly so in a larger supercell, of 192 atoms whose images lie 13.0 Å apart, and corrected them likewise. That changed their energies by +0.01 eV at +1 and −0.01 eV at 0 with the electron trapped. The results include those changes, while the structures are the first cell's. Any other charge takes the change of the nearest one that was repeated without a trapped carrier. Counting from the valence-band top, the first cell alone gave (+1/0) at 3.29 eV.", "At the level (+1/0) the electron is localised on a single Ti (one with 6 O neighbours). Its energy is taken from the orbital that it fills, in the distorted cell with that orbital empty, since r²SCAN would spread it out, and moves with the conduction-band bottom from r²SCAN to HSE06. It isn't known whether the defect can turn negative, since no starting structure put a second electron into the first one's distortion.", "At a charge of +1, it has 6 O at 1.80 to 2.12 Å. At a charge of 0 the defect has the localised electron. 59% of its orbital is on one Ti, with 21% in all on two more Ti nearby. The first Ti's 6 bonds to O, of 1.94 to 2.04 Å, change by between −0.01 and +0.08 Å.", "From its element at 0 K, whatever else that would form, it costs 1.84 eV less.", "These further numbers aren't settled. The distortion that traps the electron costs 0.66 eV, so that its light would peak at 2.62 eV.", "O₂ is taken as no richer than at 1000 K and 1 bar, and all else is at 0 K. With the Fermi level less than 2.46 eV above the valence-band top its energy is below zero, so it would form until it had pushed the Fermi level back.", "In such a compound of Ti, HSE06's gap may be too wide as well as too narrow, and the levels' depths err with it. The edges' error also passes into the formation energies of charged states, and of those with a shallow or localised carrier.", "The chemical potentials rest on energies at 0 K in r²SCAN, by our DFT code, of the elements, the host and any competing phases, each relaxed within its symmetry and searched for lower magnetic states in small cells. Those phases were picked from lists of known and predicted crystals by earlier calculations and learned potentials' estimates, so one may have been missed. Unmeasured cells that seem to be only the host with a little of the guest weren't counted.", "The potentials depend on a compound of which our lists have no measured structure. If it isn't really so stable, the defect would usually cost less."], "on HSE06": ["Our DFT code then relaxed the perfect cell and two of the defect's structures in HSE06, on the same lattice. The perfect cell's atoms moved by up to 0.01 Å, which gained 0.06 eV, and the defect's structures were given the same moves beforehand. The valence-band top and the gap of 3.42 eV are HSE06's by our DFT code for the crystal's own cell, whose atoms were relaxed likewise, but on a k-mesh and with its symmetry kept. That widened the gap by 0.04 eV.", "At each structure's end our DFT code searched for a lower electronic state, with the net spin free. The atoms were held in that search, so it can miss a state that is lower only once they have moved. For the states that count it found none more than 0.03 eV lower.", "With r²SCAN, VASP also relaxed the states that are stable or nearly so in a larger supercell, of 192 atoms whose images lie 13.0 Å apart, and corrected them likewise. That changed their energies by +0.01 eV at +1 and −0.01 eV at 0. HSE06 wasn't run in that cell, and its energies at those charges are given the same changes. Any other charge takes the change of the nearest one that was repeated without a trapped carrier. Where its own electron is spread and not trapped, that state takes the change of the one without it.", "As the Fermi level rises through the gap, the defect's charge goes from +1 to 0. (+1/0) lies 3.22 eV above the valence-band top and 0.20 eV below the conduction-band bottom. No negative state was found to be stable in the gap (but no starting structure put a second electron into the first one's distortion).", "Counting from the valence-band top, the study from r²SCAN's energies, in HSE06's gap of 3.38 eV on r²SCAN's structure, has (+1/0) at 3.27 eV. That study's energy at a charge of 0 isn't plain r²SCAN's, whose self-interaction tends to spread a carrier. The trapped electron's energy is taken from its orbital, as calculated in the same structure without that carrier.", "At a charge of +1, it has 6 O at 1.78 to 2.13 Å. At a charge of 0, with one unpaired electron and 74% of the atoms' spin on one Ti, it has 6 O at 1.78 to 2.14 Å.", "The defect's own relaxation in HSE06 gained 0.04 eV at +1 and 0.08 eV at 0.", "At a charge of 0 the defect can capture a hole from the valence-band top, which frees 3.22 eV. The atoms then move, by 1.2 amu^½ Å in mass-weighted distance, and give 0.91 eV to phonons, so the emission peaks at 2.31 eV. Of that relaxation, 0.28 eV is the correction for the cell's size, mostly for the ions' polarisation beyond it. The motion and its forces are only those within the cell. By the forces that set off that motion, the phonons' mean energy is 81 meV, and so the Huang–Rhys factor is 11. That makes the band 0.64 eV wide at half its height in the cold, and 0.67 eV at 300 K. The two states' parabolas cross 1.5 eV up, which is the classical barrier to capture without light. Any error in HSE06's gap passes into these energies. Stiff modes rule the phonons' mean energy, so the Huang–Rhys factor is a lower bound. This hybrid's light, as it's calculated here, wasn't checked against measurement.", "In such a compound of Ti, HSE06's gap may be too wide as well as too narrow, and the levels' depths err with it."], "on DD-RSH-CAM": ["Our DFT code then relaxed the perfect cell and two of the defect's structures in DD-RSH-CAM, on the same lattice. The perfect cell's atoms moved by up to 0.02 Å, which gained 0.12 eV, and the defect's structures were given the same moves beforehand. The valence-band top and the gap of 4.12 eV are DD-RSH-CAM's by our DFT code for the crystal's own cell, whose atoms were relaxed likewise, but on a k-mesh and with its symmetry kept. That widened the gap by 0.07 eV. DD-RSH-CAM's share of exact exchange falls from 100% at short range to 14% at long range, which is the inverse of the crystal's electronic permittivity, and is half way between at 0.3 Å. Where a band edge is made of d levels whose shell isn't full, DD-RSH-CAM's gap can be far too wide: by 1 to 3 eV in the monoxides from MnO to NiO (Liu et al., 2020, J. Phys.: Condens. Matter 32, 015502). In our tests it is 0.7 eV too wide in TiO₂, whose shell is empty, and in LiCoO₂, whose cobalt has no moment, it is 6.5 eV where HSE06 gives 4.2.", "At each structure's end our DFT code searched for a lower electronic state, with the net spin free. The atoms were held in that search, so it can miss a state that is lower only once they have moved. For the states that count it found none more than 0.03 eV lower.", "With r²SCAN, VASP also relaxed the states that are stable or nearly so in a larger supercell, of 192 atoms whose images lie 13.0 Å apart, and corrected them likewise. That changed their energies by +0.01 eV at +1 and −0.01 eV at 0. DD-RSH-CAM wasn't run in that cell, and its energies at those charges are given the same changes. Any other charge takes the change of the nearest one that was repeated without a trapped carrier. Where its own electron is spread and not trapped, that state takes the change of the one without it.", "As the Fermi level rises through the gap, the defect's charge goes from +1 to 0. (+1/0) lies 3.44 eV above the valence-band top and 0.67 eV below the conduction-band bottom. No negative state was found to be stable in the gap (but no starting structure put a second electron into the first one's distortion).", "Counting from the valence-band top, the study from r²SCAN's energies, in HSE06's gap of 3.4 eV, has (+1/0) at 3.27 eV. That puts (+1/0) 0.10 eV below HSE06's conduction-band bottom. That study's energy at a charge of 0 isn't plain r²SCAN's, whose self-interaction tends to spread a carrier. The trapped electron's energy is taken from its orbital, as calculated in the same structure without that carrier.", "At a charge of +1, it has 6 O at 1.77 to 2.14 Å. At a charge of 0, with one unpaired electron and 82% of the atoms' spin on one Ti, it has 6 O at 1.76 to 2.15 Å.", "The defect's own relaxation in DD-RSH-CAM gained 0.07 eV at +1 and 0.16 eV at 0.", "At a charge of 0 the defect can capture a hole from the valence-band top, which frees 3.44 eV. The atoms then move, by 1.3 amu^½ Å in mass-weighted distance, and give 1.08 eV to phonons, so the emission peaks at 2.37 eV. Of that relaxation, 0.28 eV is the correction for the cell's size, mostly for the ions' polarisation beyond it. The motion and its forces are only those within the cell. By the forces that set off that motion, the phonons' mean energy is 82 meV, and so the Huang–Rhys factor is 13. That makes the band 0.70 eV wide at half its height in the cold, and 0.73 eV at 300 K. The two states' parabolas cross 1.3 eV up, which is the classical barrier to capture without light. Any error in DD-RSH-CAM's gap passes into these energies. Stiff modes rule the phonons' mean energy, so the Huang–Rhys factor is a lower bound. This hybrid's light, as it's calculated here, wasn't checked against measurement."]}, "run_times": ["HSE06 single point, with a search for lower states, in our DFT code, 2 runs (78 to 79 atoms): 11 to 19 s each on one H200.", "HSE06 relaxation, with a search for lower states, in our DFT code, 3 runs (78 to 79 atoms): 11 to 28 s each on one H200.", "HSE06 band edges of the host in our DFT code (6 atoms): 11 s on 16 vCPUs (AMD EPYC).", "HSE06 relaxation of the host's own cell in our DFT code (6 atoms): 34 s on 8 vCPUs (Intel Xeon).", "HSE06 band edges of the host in our DFT code (6 atoms): 11 s on 8 vCPUs (AMD EPYC).", "DD-RSH-CAM single point, with a search for lower states, in our DFT code, 2 runs (78 to 79 atoms): 11 to 23 s each on one H200.", "DD-RSH-CAM relaxation, with a search for lower states, in our DFT code, 3 runs (78 to 79 atoms): 13 to 50 s each on one H200.", "DD-RSH-CAM band edges of the host in our DFT code (6 atoms): 13 s on 16 vCPUs (AMD EPYC).", "DD-RSH-CAM relaxation of the host's own cell in our DFT code (6 atoms): 21 s on 8 vCPUs (AMD EPYC).", "DD-RSH-CAM band edges of the host in our DFT code (6 atoms): 43 s on 8 vCPUs (Intel Xeon).", "HSE06 single point of a reference in our DFT code (1 atoms): 10 s on 8 vCPUs (AMD EPYC).", "r²SCAN single point, with a search for lower states, in our DFT code, 3 runs (78 to 79 atoms): 79 to 80 s each on 8 vCPUs (Intel Xeon).", "r²SCAN single point of a reference in our DFT code (1 atoms): 3 s on 8 vCPUs (AMD EPYC)."]}